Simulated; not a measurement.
{"formula": "NaSbTeO6", "space_group": "P-31c", "property": "electric field gradients and quadrupole couplings", "method": {"name": "r²SCAN", "program": "dft", "known_error": "In our tests on 74 crystals, 83 quadrupole couplings of various elements lay typically 10% from the measured ones, and within 25% four times in five, though small ones can be far off."}, "notes": ["The gradients are for atoms at rest. Vzz is the tensor's principal value of largest size. A coupling is the size of eQVzz/h, for the isotope's tabulated quadrupole moment Q (Stone, IAEA, INDC(NDS)-0833, 2021).", "Spin–orbit coupling is left out, which can move the gradients at and beside Sb and Te. In our tests it moved some heavy elements' by next to nothing, and Bi's in Bi₂Se₃ by over half.", "The remaining notes are on the crystal's structure and ground state.", "The gap in r²SCAN is typically 20 to 30% too narrow, by our tests."], "caution": "Some of these results are doubtful; see the notes after them.", "values": {"sites": {"Na": {"Vzz_1e21_V_per_m2": -0.22, "asymmetry": 0.0, "isotope": "23Na", "quadrupole_coupling_size_MHz": 0.544, "highest_NQR_line_MHz": 0.272}, "Sb": {"Vzz_1e21_V_per_m2": 6.01, "asymmetry": 0.0, "Vzz_axis": "along c", "isotope": "121Sb", "quadrupole_coupling_size_MHz": 78.9, "highest_NQR_line_MHz": 23.7}, "Te": {"Vzz_1e21_V_per_m2": 4.49, "asymmetry": 0.0}, "O": {"Vzz_1e21_V_per_m2": 10.9, "asymmetry": 0.95, "isotope": "17O", "quadrupole_coupling_size_MHz": 6.75, "highest_NQR_line_MHz": 1.8}}}, "structure": {"cell": {"a": 5.219, "c": 10.25}, "sites": [["Na", "2b", 0, 0, 0], ["Sb", "2c", "1/3", "2/3", 0.25], ["Te", "2d", "2/3", "1/3", 0.25], ["O", "12i", 0.0085, 0.3787, 0.6443]], "relaxed_in": "r²SCAN", "starting_structure": "a calculated one from the Alexandria database"}, "ground_state": {"method": "r²SCAN", "program": "dft", "energy_above_hull_meV_per_atom": 0, "magnetic_order": "none"}, "notes_on_the_results": {"notes": ["By Löwdin's projections, Sb's p orbital along the axis of Vzz holds 0.57 electrons, and the two across it 0.59 each on average. These counts move charge from anions to cations, so they compare only between sites with like neighbours, and to about 0.03 electron. In our tests an imbalance of under 0.2 electron followed the gradient poorly.", "Where the asymmetry is near 1, Vzz's sign and axis say little."]}, "run_times": {"this_property": ["r²SCAN single point with electric field gradients (18 atoms, 196 k-points): 9 s on 4 vCPUs (AMD EPYC).", "r²SCAN single point (18 atoms, 196 k-points): 11 s on 4 vCPUs (AMD EPYC).", "Together these used 80 vCPU-seconds."]}}